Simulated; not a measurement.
{"formula": "CmIO5", "space_group": "C2/c", "property": "band gap", "method": {"name": "HSE06, without phonons or spin–orbit coupling, but for the values that name the coupling", "program": "dft", "known_error": "We have no test on such magnets, and in our tests on four magnetic dioxides of actinides HSE06 missed the measured gap by 0.3 eV on average."}, "notes": ["That is with the moments along c, and is only an estimate, since a magnet's band edges may be other states in the two methods.", "Coordinates of k are in the reciprocal axes of the conventional cell.", "The remaining notes are on the crystal's structure and ground state.", "Rough estimates, from structures that learned potentials relaxed, put some other structures of this formula higher, and DFT didn't calculate them.", "Nearly all the compounds of Cm from which the hull is built are copies of like elements' compounds, so a missing competing phase is likelier than usual.", "r²SCAN can choose the wrong magnetic order, or give one to a crystal that really has none."], "values": {"band_gap_eV": 2.85, "gap_type": "indirect", "valence_top_at": "zone-boundary point k = (0, 0, 0.5)", "conduction_bottom_at": "Γ", "least_direct_gap_eV": 2.92, "least_direct_gap_at": "Γ", "band_gap_with_spin_orbit_eV": 2.34}, "structure": {"cell": {"a": 9.01, "b": 6.524, "c": 7.677, "beta": 115.3}, "sites": [["Cm", "4e", 0, 0.4602, 0.25], ["I", "4a", 0, 0, 0], ["O", "4e", 0, 0.0787, 0.25], ["O", "8f", 0.0088, 0.2839, 0.9711], ["O", "8f", 0.2225, 0.0126, 0.6138]], "relaxed_in": "r²SCAN", "starting_structure": "a guess, made by putting other elements into another crystal's structure, with its cell estimated from like compounds, by learned potentials and a fit to DFT's volumes"}, "ground_state": {"method": "r²SCAN", "program": "dft", "energy_above_hull_meV_per_atom": 24, "band_gap_eV": 1.6, "band_gap_with_spin_orbit_eV": 1.08, "magnetic_order": "antiferromagnetic"}, "notes_on_the_results": {"notes": ["The gap with spin–orbit coupling is HSE06's, less the 0.51 eV that the coupling takes from the gap in r²SCAN on this structure."]}, "run_times": {"this_property": ["HSE06 single point with band energies (14 atoms, 45 k-points, bands at 5 k-points, spin-polarised): 5.3 min on 16 vCPUs (Intel Xeon)."]}}